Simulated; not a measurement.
{"formula": "RbAg3Te2", "space_group": "C2/m", "property": "refractive index and optical absorption", "method": {"name": "r²SCAN+rVV10 by independent particles, moved to HSE06's gap, without excitons, local fields, phonons or spin–orbit coupling", "program": "dft", "known_error": "In our tests on 54 crystals with direct gaps over 1.2 eV, it missed the refractive index measured below the gap by 3% on average, while Abbe numbers were about a quarter too high, and absorption near the edge was often only half the measured."}, "notes": ["If p, d or f levels of Te form a band edge, spin–orbit coupling mixes them, which can brighten a weak or forbidden transition, though not one that parity forbids, and can shrink the spread between polarisations.", "The onsets share the error of HSE06's gap. In our tests on 80 compounds of Cu or Ag, HSE06 missed the measured gap by 0.35 eV on average, and was usually too narrow.", "The remaining notes are on the crystal's structure and ground state.", "r²SCAN+rVV10 puts Cu's and Ag's filled d levels too high, so such a compound's gap is typically 0.6 to 1.1 eV too narrow, and can close."], "caution": "Some of these results are doubtful; see the notes after them.", "structure": {"cell": {"a": 17.41, "b": 4.559, "c": 9.2, "beta": 112.73}, "sites": [["Rb", "4i", 0.1348, 0, 0.0473], ["Ag", "4i", 0.0613, 0, 0.4134], ["Ag", "4i", 0.3078, 0, 0.5408], ["Ag", "4i", 0.4144, 0, 0.3751], ["Te", "4i", 0.2019, 0, 0.7035], ["Te", "4i", 0.4781, 0, 0.7779]], "relaxed_in": "r²SCAN+rVV10", "starting_structure": "a measured one from the Crystallography Open Database"}, "values": {"refractive_index_at_long_wavelengths": 2.86, "electronic_permittivity": 8.19, "refractive_index_at_589_nm": 3.19, "refractive_index_at_589_nm_by_polarisation": {"along b": 2.97, "nearly perpendicular to the bc plane": 3.09, "at 9° from c": 3.5}, "birefringence_at_long_wavelengths": 0.161, "birefringence_at_589_nm": 0.532, "abbe_number": null, "onset_of_direct_absorption_at_1_per_μm_eV": 1.24, "onset_above_band_gap_eV": 0.28, "onset_of_direct_absorption_at_10_per_μm_eV": 1.96, "direct_absorption_at_589_nm_per_μm": 12, "efficiency_of_an_ideal_solar_cell_0.5_μm_thick_by_direct_absorption_percent": 24.4}, "ground_state": {"method": "r²SCAN+rVV10", "program": "dft", "energy_above_hull_meV_per_atom": 0, "magnetic_order": "none"}, "notes_on_the_results": {"notes": ["Every transition is moved up by 0.38 eV, which makes the least direct gap 1.01 eV, as in HSE06. The band gap in HSE06 is 0.96 eV, and without phonons nothing is absorbed between the two.", "The transition across r²SCAN+rVV10's least direct gap, at Γ, is weak: its Kane energy 2|p|²/m is 0.85 eV, as a mean over polarisations. The first transition at that point whose mean Kane energy is 1 eV or more lies 0.49 eV higher.", "Some polarisation reaches 1 per μm at 1.05 eV, and at 1.42 eV all of them do, a spread of 0.38 eV. The first polarisation lies along b and the last at 11° from c, 90° apart.", "Up to 8 eV, the mean ε₂, smoothed by 0.1 eV, has a peak of 10 at 4.8 eV.", "Light of 589 nm lies above the direct gap, so the index there is the real part of a complex one, which we haven't tested and which can change fast with the wavelength. The mean index doesn't rise from 656 nm to 486, where it is 3.27 and 3.03, so it has no Abbe number.", "Sunlight (AM1.5G) offers 50.4 mA/cm² above the band gap of 0.96 eV, of which a film 500 nm thick on a mirror, with no reflection at its front, absorbs 39.8. With only the radiative loss of a perfect absorber with that gap, a film's efficiency would be 24.4%.", "Spin–orbit coupling, which is left out, narrows the least direct gap by 0.15 eV, and may move the onsets by as much."]}, "run_times": {"this_property": ["HSE06 single point with band energies (12 atoms, 48 k-points, bands at 3 k-points): 54 s on 16 vCPUs (AMD EPYC).", "HSE06 single point (12 atoms, 48 k-points): 3.3 min on 16 vCPUs (AMD EPYC).", "r²SCAN+rVV10 single point with independent-particle optics, 2 runs (12 atoms, 108 k-points): 19 s (1 k-point for the optics, 19 empty bands) and 12 min (61 empty bands, k·p interpolation between the k-points) on 16 vCPUs (AMD EPYC).", "Together these used 4.4 vCPU-hours."]}}